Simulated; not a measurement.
{"formula": "Sr2Si", "space_group": "Pnma", "property": "point defect", "of": {"defect": "interstitial Sr"}, "method": {"name": "HSE06 supercell at one k-point, with the atoms held where r²SCAN left them after a search in PBEsol, and corrected for its size", "program": "VASP 6.6.1, with our DFT code for the band gap and the permittivities, and pydefect 0.10.1 for the correction", "known_error": "This sort of defect wasn't checked systematically, but donors' levels deeper than 0.1 eV were 0.3 eV from measured ones on average, and anion vacancies' 0.5 eV."}, "notes": ["Charges from +2 to −2 were calculated, in a supercell of 48 atoms whose images lie 12.6 Å apart. There, at one mean-value k-point, away from Γ, VASP relaxed 14 defect structures with PBEsol, and then, with r²SCAN, the best at each charge that the defect held. A relaxation stops, often at its first step in the second functional, once it is predicted to gain under 4 meV more in the first or 8 meV in the second, and that gain is counted. One that runs out of steps may have up to 50 meV left. The size correction (after Kumagai and Oba) uses a static permittivity of 22 to 26 by axis.", "Only its likeliest places were calculated, so a lower one may have been missed. Only the nearest neighbours are listed, so longer bonds may be left out.", "A shallow level's depth isn't the hybrid's own, since the model takes its mass and permittivity from the study in r²SCAN."], "caution": "Some of these results are doubtful; see the notes after them.", "structure": {"cell": {"a": 8.132, "b": 5.142, "c": 9.58}, "sites": [["Sr", "4c", 0.0187, 0.25, 0.1739], ["Sr", "4c", 0.1506, 0.25, 0.5785], ["Si", "4c", 0.2532, 0.25, 0.8985]], "relaxed_in": "r²SCAN", "starting_structure": "a measured one from the Crystallography Open Database"}, "values": {"host_band_gap_eV": 0.82, "stable_charges": [2, 1, 0], "transition_levels": [{"charges": "+2/+1", "above_valence_band_eV": 0.79, "below_conduction_band_eV": 0.03, "kind": "shallow donor"}, {"charges": "+1/0", "above_valence_band_eV": 0.82, "below_conduction_band_eV": 0.0, "kind": "shallow donor"}]}, "ground_state": {"method": "r²SCAN", "program": "our DFT code", "energy_above_hull_meV_per_atom": 0, "magnetic_order": "none"}, "notes_on_the_results": {"notes": ["VASP then ran HSE06 on two of the defect's structures and on the perfect cell, with the atoms held. Those are the states that were stable in r²SCAN or might become so, and the hybrid hasn't tested any other charge. The valence-band top is the perfect cell's highest level, moved by r²SCAN's step from its k-point to the true top, and the gap of 0.8 eV is HSE06's by our DFT code.", "As the Fermi level rises through the gap, the defect's charge goes from +2 to +1, then 0. (+2/+1) is shallow: no deeper state of its electron was found, and a hydrogen-like model with a calculated band mass of 0.28 free-electron masses binds it by roughly 0.025 eV. (+1/0) is shallow: no deeper state of its electron was found, and a hydrogen-like model with a calculated band mass of 0.28 free-electron masses binds it by under 0.01 eV. No negative state was found to be stable in the gap.", "Counting from the valence-band top, the study from r²SCAN's energies, in the same gap, has (+2/+1) shallow, about 0.025 eV from the conduction-band bottom by a hydrogen-like model; (+1/0) shallow, under 0.01 eV from the conduction-band bottom by a hydrogen-like model.", "At a charge of +2, it has 4 Sr at 2.94 to 3.31 Å and 4 Si at 2.97 to 3.24 Å, and 3 Sr atoms have moved 0.6 to 0.7 Å away from it.", "In HSE06 some of the charge is in a band at a charge of +1, so that state is left out.", "These further numbers aren't settled. A state at a charge of +1 isn't counted, since some of the charge is in a band. If it is counted, then by HSE06's own states, at +2 and +1, (+2/+1) lies 0.14 eV inside the conduction band. The energy of so spread an electron depends on the cell. At its one k-point, the perfect crystal's lowest empty level lies 0.51 eV above the conduction-band bottom, and the electron gains up to 0.08 eV by exchange with itself.", "The remaining notes are on the crystal's structure and ground state.", "At its size, the gap in r²SCAN is typically 20 to 40% too narrow, by our tests, and can be under half the real one."]}, "run_times": {"this_property": ["Our DFT code, r²SCAN single point (12 atoms, 24 k-points): 4 s on 4 vCPUs (Intel Xeon 6975P-C).", "Our DFT code, HSE06 single point with band energies (12 atoms, 54 k-points, bands at 3 k-points): 86 s on 32 vCPUs (AMD EPYC).", "Our DFT code, r²SCAN single point with band energies (12 atoms, 54 k-points, bands at 4 k-points): 6 s on 4 vCPUs (AMD EPYC 9R45).", "Our DFT code, r²SCAN DFPT Γ-point phonons, permittivity and Born charges with their ground state (12 atoms, 108 k-points, further k-points of its own for the field's response): 5.6 min on 4 vCPUs (Intel Xeon 6975P-C).", "pydefect, finite-size charge corrections, 15 runs: 2 to 3 s each on 4 vCPUs (AMD EPYC), summing to 38 s.", "Its runs, timed or not, include those on the perfect crystal, and the semilocal search for the defect's structures."]}}